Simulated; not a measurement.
{"formula": "BaCu2Zn9", "space_group": "I4_1/amd", "property": "Bader charges", "method": {"name": "r²SCAN, with Bader's analysis of the density", "program": "our DFT code", "known_error": "In our tests on over 100 crystals, our DFT code's and VASP's mean charges of an element differed by 0.01 e in the median, and by about 0.3 e at most, in perchlorates, where our DFT code's match a calculation with all the electrons."}, "notes": ["Sites are numbered by element in the order of the structure's list, and are given only where an element's atoms differ by 0.05 e or more.", "A Bader charge is not an oxidation state: in a salt it's usually smaller, and in an alloy it also counts how the atoms share the space.", "Our own script averages the atoms' charges, and gives any maximum of the density on a bond between two like atoms of a non-metal or metalloid to those atoms.", "Electrons between the atoms, as in an electride, count as an atom's unless the density has a maximum there."], "values": {"mean_charges_e": {"Ba": 1.15, "Cu": -0.36, "Zn": -0.05}, "charges_of_unlike_sites_e": {"Zn1": 0.09, "Zn2": -0.07}, "mean_basin_volumes_Å3": {"Ba": 24.3, "Cu": 14.6, "Zn": 15.5}}, "structure": {"origin_choice": 2, "cell": {"a": 10.604, "c": 6.854}, "sites": [["Ba", "4a", 0, 0.75, 0.125], ["Cu", "8d", 0, 0, 0.5], ["Zn", "4b", 0, 0.25, 0.375], ["Zn", "32i", 0.1244, 0.0441, 0.1949]], "relaxed_in": "r²SCAN", "starting_structure": "a calculated one from the Alexandria database"}, "ground_state": {"method": "r²SCAN", "program": "our DFT code", "energy_above_hull_meV_per_atom": 10, "magnetic_order": "none"}, "run_times": {"this_property": ["Our DFT code, r²SCAN single point with Bader charges (24 atoms, 256 k-points): 55 s on 16 vCPUs (Intel Xeon)."]}}